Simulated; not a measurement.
{"formula": "Na3As", "space_group": "P6_3/mmc", "property": "Seebeck coefficient against doping and temperature", "of": {"carriers": "holes"}, "method": {"name": "Boltzmann equation at a constant relaxation time, on HSE06's bands with spin–orbit coupling, as our own script fitted them to its levels and r²SCAN's", "program": "The DFT code and BoltzTraP2 26.3.1", "known_error": "In our tests on 16 doped crystals with gaps under 1 eV in r²SCAN, it missed 66 measured coefficients by 20 μV/K in the median, and nine in ten by under 70. Our checks add no k-points between the lines that a note describes, so a value can occasionally be off by several times what they show, above all where many bands cross near an edge, as in a supercell."}, "notes": ["Each mass is that of one parabolic band with as many holes and the same conductivity or Seebeck coefficient. Those are of the holes alone, and count the undoped crystal's own among them.", "The values without an axis are for grains of all orientations side by side.", "While one sign of carrier conducts, the coefficient depends on how the relaxation time changes with energy, and not on its length. The second set of values has scattering in proportion to the density of states, which in doped crystals missed measurements by more, nearly always falling short, and sometimes had the wrong sign.", "Doping only moves the Fermi level in the static crystal's bands, which is crude at 10²¹ per cm³. Phonon drag and polarons are left out, and whether the crystal can be so doped or so heated isn't calculated."], "caution": "Some of these results are doubtful; see the notes after them.", "structure": {"cell": {"a": 5.04, "c": 8.976}, "sites": [["Na", "2b", 0, 0, 0.25], ["Na", "4f", "1/3", "2/3", 0.5808], ["As", "2c", "1/3", "2/3", 0.25]], "relaxed_in": "r²SCAN", "starting_structure": "a calculated one from the Materials Project"}, "values": {"net_doping_per_cm3": [1e+18, 1e+19, 1e+20, 1e+21], "seebeck_coefficient_microvolt_per_K": {"300 K": [532, 341, 188, 85], "600 K": [669, 496, 308, 148], "900 K": [-178, 507, 375, 196]}, "seebeck_coefficient_with_scattering_by_density_of_states_microvolt_per_K": {"300 K": [412, 219, 70, 47], "600 K": [-168, 350, 186, 80], "900 K": [-383, -398, 210, 114]}, "seebeck_coefficient_by_axis_microvolt_per_K": {"a": {"300 K": [526, 334, 184, 87], "600 K": [673, 494, 307, 149], "900 K": [-112, 520, 373, 194]}, "c": {"300 K": [601, 406, 225, 75], "600 K": [641, 512, 318, 146], "900 K": [-337, 425, 387, 211]}}, "conductivity_over_relaxation_time_1e18_per_ohm_m_s": {"300 K": [0.022, 0.21, 1.7, 15], "600 K": [0.016, 0.16, 1.6, 14], "900 K": [0.081, 0.15, 1.4, 14]}, "conductivity_over_relaxation_time_by_axis_1e18_per_ohm_m_s": {"a": {"300 K": [0.03, 0.29, 2.3, 20], "600 K": [0.022, 0.21, 2.0, 19], "900 K": [0.086, 0.2, 1.9, 18]}, "c": {"300 K": [0.0057, 0.057, 0.58, 5.7], "600 K": [0.006, 0.057, 0.57, 5.4], "900 K": [0.071, 0.063, 0.55, 5.3]}}, "undoped_seebeck_coefficient_microvolt_per_K": {"600 K": -483, "900 K": -316}, "undoped_seebeck_coefficient_with_scattering_by_density_of_states_microvolt_per_K": {"600 K": -516, "900 K": -322}, "undoped_seebeck_coefficient_by_axis_microvolt_per_K": {"a": {"600 K": -453, "900 K": -291}, "c": {"600 K": -547, "900 K": -366}}, "undoped_conductivity_over_relaxation_time_1e18_per_ohm_m_s": {"600 K": 0.0085, "900 K": 0.14}, "undoped_conductivity_over_relaxation_time_by_axis_1e18_per_ohm_m_s": {"a": {"600 K": 0.0087, "900 K": 0.14}, "c": {"600 K": 0.0082, "900 K": 0.14}}, "undoped_carriers_of_each_sign_per_cm3": {"600 K": 3.3e+16, "900 K": 6e+17}, "fermi_level_below_the_valence_band_top_eV": {"300 K": [-0.09, -0.03, 0.04, 0.16], "600 K": [-0.27, -0.15, -0.02, 0.14], "900 K": [-0.45, -0.29, -0.11, 0.11]}, "conductivity_mass_in_electron_masses": {"300 K": [1.3, 1.3, 1.6, 1.9], "600 K": [1.8, 1.8, 1.8, 1.9], "900 K": [1.9, 1.9, 2.0, 2.1]}, "seebeck_mass_in_electron_masses": {"300 K": [1.4, 1.4, 1.9, 3.0], "600 K": [2.4, 2.4, 2.5, 3.0], "900 K": [2.8, 2.8, 2.9, 3.1]}, "highest_power_factor_over_relaxation_time_1e10_W_per_m_K2_s": {"300 K": 11, "600 K": 32, "900 K": 53}, "doping_at_that_power_factor_per_cm3": {"300 K": 9e+20, "600 K": 1e+21, "900 K": 1e+21}, "seebeck_coefficient_at_that_power_factor_microvolt_per_K": {"300 K": 91, "600 K": 148, "900 K": 196}, "with_a_coefficient_of_at_least_100_microvolt_per_K": {"highest_power_factor_over_relaxation_time_1e10_W_per_m_K2_s": {"300 K": 11}, "doping_at_that_power_factor_per_cm3": {"300 K": 7e+20}, "seebeck_coefficient_at_that_power_factor_microvolt_per_K": {"300 K": 101}}, "gap_of_these_bands_eV": 0.66}, "ground_state": {"method": "r²SCAN", "program": "dft", "energy_above_hull_meV_per_atom": 0, "magnetic_order": "none"}, "notes_on_the_results": {"notes": ["The bands are r²SCAN's, corrected by a fit to HSE06's own levels at 39 k-points. Near the edges the fit misses a point that is left out of it by about 2 meV, on average.", "The bands have a gap of 0.66 eV, against a gap of 0.61 eV in r²SCAN with spin–orbit coupling. HSE06 was made self-consistent on a thin k-mesh, which can widen a narrow gap by about 0.05 eV.", "Within 0.3 eV of their top, the valence bands have maxima at Γ (one valley), at A (one valley, 0.08 eV lower), at Γ (one valley, 0.11 eV lower) and at A (one valley, 0.25 eV lower). Valleys with a barrier of under 15 meV between them count as one. Where two bands cross, the interpolation can make the crossing look like a valley.", "The sums count the calculated bands' states within 1.2 eV of the band edges, with BoltzTraP2's limit on the Fermi function's argument (fd._FD_XMAX) set to 60. For the second set, our script finds the mean squared velocity at each energy in bins of 0.005 meV, on up to eight randomly shifted k-meshes.", "BoltzTraP2 interpolated the bands from 132 k-points that symmetry leaves distinct, and misses further points near the edges by about 1 meV. The crystal's lattice planes lie up to 9.0 Å apart, so each k-point near a band edge was put on a line of 20 across the zone, at right angles to those planes. As a check, the sums were repeated with lines of half as many, and with a Fourier series that is smoother from one line to the next, each time with other random shifts. That changes the given tables of Seebeck coefficients and conductivities by 4% or less, with a coefficient's size taken as at least 86 μV/K and at most 500.", "The undoped crystal's own electrons and holes change the coefficient by 10 μV/K or more up to 10¹⁸ per cm³ at 600 K and up to 10¹⁹ at 900 K, and the second set's often at heavier doping and lower temperature too. Those values, of which some even have their sign reversed, hang on the gap, and on giving electrons and holes the same relaxation time.", "The undoped values hang on the gap, and the coefficient above all on the assumption that electrons and holes have the same relaxation time. At 600 K they hold only for a perfect crystal, since a real one's defects can outnumber so few carriers. At 300 K so few carriers cross the gap that they aren't given.", "The highest power factor is sought among the dopings of 10¹⁷ to 10²¹ per cm³ that give the coefficient the carriers' own sign, and leave the Fermi level within 0.5 eV of the gap. At 600 and 900 K it is still rising at one of those limits. At 300 K its coefficient is under 100 μV/K in size, so the carriers' own conduction of heat would leave a poor thermoelectric.", "The remaining notes are on the crystal's structure and ground state.", "At its size, the gap in r²SCAN is typically 20 to 40% too narrow, by our tests, and can be under half the real one."]}, "run_times": {"this_property": ["r²SCAN+SOC single point with band energies, 3 runs (8 atoms, 144 k-points): from 9 s (bands at 29 k-points) to 11 s (bands at 8 k-points) on 16 vCPUs (AMD EPYC), summing to 30 s.", "r²SCAN+SOC single point with band energies (8 atoms, 144 k-points, bands at 6 k-points): 14 s on 4 vCPUs (AMD EPYC).", "Gaussian-process model of a hybrid's correction to the bands, 3 runs: 1 s each on 4 vCPUs (Intel Xeon), summing to 3 s.", "HSE06+SOC single point with band energies, 2 runs (8 atoms, 32 k-points, light settings): 77 s (bands at 13 k-points) and 88 s (bands at 18 k-points) on 16 vCPUs (AMD EPYC).", "r²SCAN+SOC single point with band energies (8 atoms, 144 k-points, bands at 93 k-points): 17 s on 16 vCPUs (Intel Xeon).", "BoltzTraP2, band interpolation and Boltzmann transport, 3 runs (8 atoms, 6 bands): from 5 s (82 irreducible k-points) to 8 s (132 irreducible k-points) on 4 vCPUs (AMD EPYC), summing to 19 s.", "BoltzTraP2, band interpolation and search for valleys (8 atoms, 6 bands, 45 irreducible k-points): 2 s on 4 vCPUs (AMD EPYC).", "Together these used 59 vCPU-minutes."]}}